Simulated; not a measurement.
{"formula": "KBr2F", "space_group": "P4/mmm", "property": "spin–orbit splittings at the band edges", "method": {"name": "r²SCAN with spin–orbit coupling", "program": "dft", "known_error": "In our tests on 11 semiconductors with no atom heavier than tellurium, r²SCAN's split-off energies were typically 5% under the measured ones (in Carrier and Wei, arXiv:cond-mat/0403409), while its gaps are usually too narrow, and its spin splittings have had only one test against measurement (Sakano et al., arXiv:1205.3005)."}, "notes": ["The bands, and so the gap, were made self-consistent with spin–orbit coupling, with no atom moved.", "The crystal has an inversion, which with time reversal keeps every level twofold, so no band's spins are split.", "The remaining notes are on the crystal's structure and ground state.", "The gap of a halide in r²SCAN+rVV10 is typically 25 to 35% too narrow, by our tests."], "structure": {"cell": {"a": 3.808, "c": 7.314}, "sites": [["K", "1a", 0, 0, 0], ["Br", "2h", 0.5, 0.5, 0.3393], ["F", "1c", 0.5, 0.5, 0]], "relaxed_in": "r²SCAN+rVV10", "starting_structure": "a calculated one, made by putting other elements into a structure from the Materials Project or the Crystallography Open Database and relaxing it with the learned potential PET-OMat"}, "values": {"r²SCAN_gap_without_the_coupling_eV": 1.53, "r²SCAN_gap_with_the_coupling_eV": 1.52, "valence_top_at": "Z", "conduction_bottom_at": "Z", "valence_spin_splitting_meV": 0, "valence_spin_splitting_coefficient_α_eV_Å": 0, "conduction_spin_splitting_meV": 0, "conduction_spin_splitting_coefficient_α_eV_Å": 0}, "ground_state": {"method": "r²SCAN+rVV10", "program": "dft", "energy_above_hull_meV_per_atom": 25, "magnetic_order": "none"}, "notes_on_the_results": {"notes": ["Without the coupling, neither edge is a threefold level that lies clear of the other bands, so no split-off energy is given."]}, "run_times": {"this_property": ["r²SCAN single point, 2 runs (4 atoms): 9 s (100 k-points) and 10 s (384 k-points) on 4 vCPUs (AMD EPYC).", "r²SCAN single point with band energies, 3 runs (4 atoms, 100 k-points): from 6 s (bands at 40 k-points) to 7 s (bands at 80 k-points) on 4 vCPUs, summing to 19 s.", "r²SCAN+SOC single point with band energies (4 atoms, 100 k-points, with a search for the band edges over many further k-points): 3 s on 16 vCPUs (Intel Xeon).", "Together these used 3.3 vCPU-minutes."]}}